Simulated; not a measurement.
{"formula": "NaF", "space_group": "Fm-3m", "property": "sound speeds, the Debye temperature, and rough estimates of the thermal conductivity", "method": {"name": "Christoffel's equation for sound, starting from the crystal as relaxed in rVV10", "program": "VASP 6.6.1", "run_in": "rVV10", "by_quantity": ["Debye temperature, longitudinal speed of sound, transverse speed of sound: rVV10, from the elastic constants"], "in_general": "The elastic constants, from strained cells in the ground state's own method, give the speeds and the Debye temperature. Cahill's model gives the conductivity of a glass, and Slack's formula a rough one for the crystal, with no scattering calculated and the anharmonicity guessed from Poisson's ratio. In our test on 51 measured crystals, with r²SCAN's elastic constants, Slack's was typically off by a factor of 2.6, either way. The ground state's own program gives the stresses. Our own scripts fit the elastic constants to them, and apply the published formulas."}, "values": {"longitudinal_sound_speed_of_a_polycrystal_in_km/s": 5.88, "shear_sound_speed_of_a_polycrystal_in_km/s": 3.46, "Debye_mean_of_the_sound_speeds_in_km/s": 3.81, "highest_sound_speed_in_any_direction_in_km/s": 6.36, "lowest_sound_speed_in_any_direction_in_km/s": 3.11, "acoustic_impedance_of_a_polycrystal_in_MRayl": 16.5, "Debye_temperature_from_the_elastic_constants_in_K": 489, "least_lattice_thermal_conductivity_at_300_K_by_Cahill's_model_in_W/(m_K)": 1.13, "lattice_thermal_conductivity_at_300_K_by_Slack's_formula_in_W/(m_K)": 18.7}, "structure": {"cell": {"a": 4.634}, "sites": [["Na", "4a", 0, 0, 0], ["F", "4b", 0.5, 0.5, 0.5]], "relaxed_in": "rVV10", "starting_structure": "a measured one from the Crystallography Open Database"}, "notes_on_the_results": {"notes": ["Sound, from the elastic constants by VASP's rVV10: in a polycrystal 5.88 km/s lengthwise and 3.46 in shear, from a bulk modulus of 52.4 GPa, a shear modulus of 33.5 GPa and a density of 2.80 g/cm³. Its acoustic impedance is 16.5 MRayl.", "The three waves' speeds in km/s are 6.36, 3.11 and 3.11 along a. Over all directions they range from 3.11 to 6.36.", "Debye temperature: 489 K, from a mean speed of 3.81 km/s, which is over the single crystal's directions and weights the slowest waves most.", "Cahill's model gives 1.13 W/(m K) at 300 K for the conductivity that its lattice would have as a glass, which is roughly the least that it could have.", "Slack's formula gives 19 W/(m K) at 300 K, for 2 atoms in the primitive cell and a Grüneisen parameter of 1.44, which is only guessed from Poisson's ratio, 0.24. No scattering of phonons was calculated."]}, "run_times": {"this_calculation": ["The learned potential PET-OMat, finite-difference Hessian to precondition DFT's relaxation, 2 runs (2 atoms): 1 s each on 4 vCPUs (AMD EPYC).", "VASP, rVV10 relaxation in a fixed cell for the elastic constants, 2 runs (2 atoms, 9×9×9 k-mesh, 1 step): 11 to 14 s each on 16 vCPUs (AMD EPYC).", "Together these used 6.8 vCPU-minutes."]}}